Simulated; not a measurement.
{"molecule": "MnCpF", "what": "The cross section and rate for the ionisation of (cyclopentadienyl)fluoromanganese by electrons, with its polarisability, in the gas", "formula": "C5H5FMn", "ligands": {"Cp": "cyclopentadienyl"}, "about": "Each species is calculated as one molecule in vacuum, in its lowest form found. Molecules are chosen to fill series, and some have never been made.", "series": ["The ions of MCpF, in the gas", "The ions of MnFX, in the gas", "The ions of MnCpX, in the gas", "The ions of MnCp₂₋ₙFₙ, in the gas"], "method": {"structure": "The lowest form found of the neutral, a sextet, from starts that the learned potential OrbMol-v2 proposed. It was relaxed in ωB97X-D3(BJ), in PySCF.", "cross_section": "The binary-encounter-Bethe (BEB) model of Kim and Rudd (Phys. Rev. A 50, 3954), a formula with no fitted constant, on the binding and kinetic energies of Hartree–Fock orbitals from PySCF 2.15.1. Those are in def2-TZVP. The level with the largest share (94%) of the orbital that ωB97X-D3(BJ)'s ion lacks is moved to ωB97M-V's vertical ionisation energy, as is any that lies above that, and the others keep Hartree–Fock's energies, which are often too deep. The rates depend strongly on those levels, so they're rougher than the peak. It's the total over all the ions that a collision gives, but leaves out excitation followed by autoionisation. Orbitals of like energies are listed together. Atoms beyond Ne have that basis uncontracted, and SBKJC core potentials, after Huo and Kim (Chem. Phys. Lett. 319, 576). Ionisation from those cores is left out.", "on_G₀W₀'s_levels": "The same sum, on ωB97X-D3(BJ)'s orbitals in that basis, with their binding energies from PySCF's G₀W₀ (density-fitted, by analytic continuation), and with no level moved. Each estimates a band of the photoelectron spectrum, without spin–orbit coupling, though beyond about 20 eV a real band often breaks up into satellites. Levels that DFT puts deeper than 40 eV only keep DFT's energies, and are marked so. A level's make-up is Löwdin's, in the free atoms' orbitals. Each spin has levels of its own, which only roughly stand for the ion's multiplets.", "dipole_and_polarisability": "ωB97M-V without its VV10 term, in PySCF, with all electrons in x2c-TZVPPall and diffuse functions. The polarisability is the electronic part alone, from the dipole in small static fields."}, "checks_against_measurements": ["On 1 measured peak cross section of a transition metal's compound, BEB on Hartree–Fock's levels is off by 0.30 Å² (2.0%), but that is too few to judge. BEB on G₀W₀'s levels is off by 9.7%.", "The rates, and the cross sections away from the peak, aren't checked.", "On 23 measured first photoelectron bands of transition metals' compounds (mostly closed shells), G₀W₀ is off by a mean of 0.25 eV (2.6%) and at most 0.7 eV, which passes the limit of 5% that was set beforehand. Their deeper levels aren't checked.", "On 16 measured polarisabilities (of hydrides, halides, three metallocenes and OsO4), ωB97M-V is off by a mean of 0.31 Å³ (3.6%), which passes the limit of 6% that was set beforehand, as do its trends. It had no case like this one, so this counts as unchecked."], "doubts": ["Some of these results are doubtful; see the notes after them."], "vertical_ionisation_energy_eV": {"ωB97M-V": 8.44, "PBE0-D3(BJ)": 8.36, "r²SCAN-D4": 8.12, "B2GP-PLYP-D3(BJ)": 8.61, "CCSD(T)": 8.57}, "Hartree–Fock_orbitals_[binding_eV,kinetic_eV,electrons]": [[8.8, 39.2, 2, "moved to the ionisation energy"], [9.4, 29.7, 2], [13.5, 114.3, 1], [14.3, 99.3, 2], [14.6, 78.9, 2], [14.7, 37.6, 4], [14.9, 43.2, 1], [15.2, 31.1, 1], [15.4, 34.6, 2], [15.4, 40.7, 2], [15.7, 64.4, 1], [16.8, 168.4, 2], [17.5, 118.2, 1], [17.8, 145.6, 2], [19.7, 26.1, 1], [19.8, 32.7, 1], [20.6, 36.4, 4], [26.6, 41.5, 4], [32.4, 38.1, 2], [39.3, 105.6, 2], [60.4, 91.6, 3], [74.8, 94.5, 3], [99.3, 50.2, 1], [111.3, 51.1, 1], [306.0, 435.9, 10], [712.2, 1013.4, 2]], "BEB_cross_section_Å²": {"10 eV": 0.373, "12 eV": 1.05, "15 eV": 2.0, "20 eV": 4.61, "30 eV": 8.91, "50 eV": 12.8, "70 eV": 13.9, "100 eV": 13.9, "200 eV": 11.6, "500 eV": 7.19, "1000 eV": 4.47}, "its_peak": {"eV": 84, "Å²": 14.1}, "BEB_rate_coefficient_for_Maxwellian_electrons_m³_per_s": {"kT = 2 eV": {"value": 5e-16, "with_the_methods'_highest_and_lowest_ionisation_energies": [4.7e-16, 5.7e-16]}, "kT = 3 eV": {"value": 3.3e-15, "with_the_methods'_highest_and_lowest_ionisation_energies": [3.1e-15, 3.5e-15]}, "kT = 5 eV": {"value": 1.8e-14, "with_the_methods'_highest_and_lowest_ionisation_energies": [1.8e-14, 1.9e-14]}, "kT = 10 eV": {"value": 9.2e-14, "with_the_methods'_highest_and_lowest_ionisation_energies": [9.1e-14, 9.5e-14]}}, "on_G₀W₀'s_levels": {"G₀W₀_levels_[binding_eV,kinetic_eV,electrons,make-up]": [[8.5, 68.3, 2, "79% C 2p"], [9.4, 34.6, 2, "91% C 2p"], [10.8, 130.4, 1, "57% Mn 3d, 28% F 2p"], [11.8, 107.7, 2, "50% F 2p, 29% Mn 3d"], [12.5, 166.3, 2, "96% Mn 3d"], [12.8, 80.0, 2, "94% F 2p"], [13.4, 80.0, 1, "83% F 2p"], [13.6, 39.0, 4, "76% C 2p"], [13.7, 89.0, 3, "41% F 2p, 28% Mn 3d"], [14.0, 30.9, 1, "81% C 2p"], [14.2, 35.6, 2, "70% C 2p, 26% H 1s"], [14.4, 61.1, 2, "50% C 2p, 22% Mn 3d"], [14.5, 50.4, 1, "62% C 2p"], [18.0, 27.2, 2, "56% C 2p, 30% H 1s"], [18.4, 36.8, 4, "48% C 2p, 25% C 2s"], [22.9, 42.1, 4, "55% C 2s, 30% C 2p"], [27.4, 38.8, 2, "64% C 2s, 25% C 2p"], [33.9, 107.0, 2, "94% F 2s"], [55.5, 91.7, 3, "100% Mn 3p", "DFT's"], [61.9, 93.9, 3, "100% Mn 3p", "DFT's"], [88.3, 50.1, 1, "99% Mn 3s", "DFT's"], [94.3, 50.9, 1, "99% Mn 3s", "DFT's"], [280.0, 435.4, 10, "99% C 1s", "DFT's"], [671.2, 1012.9, 2, "100% F 1s", "DFT's"]], "BEB_cross_section_Å²": {"10 eV": 0.259, "12 eV": 0.827, "15 eV": 2.22, "20 eV": 5.37, "30 eV": 10.2, "50 eV": 14.6, "70 eV": 15.8, "100 eV": 15.9, "200 eV": 13.3, "500 eV": 8.22, "1000 eV": 5.1}, "its_peak": {"eV": 84, "Å²": 16.0}, "BEB_rate_coefficient_for_Maxwellian_electrons_m³_per_s": {"kT = 2 eV": 4.5e-16, "kT = 3 eV": 3.3e-15, "kT = 5 eV": 2e-14, "kT = 10 eV": 1e-13}, "agreement": "Its first level, at 8.53 eV, is 1% above ωB97M-V's vertical ionisation energy. Its peak is 14% above that on Hartree–Fock's levels, and its rate at kT = 3 eV is 1% above theirs."}, "in_ωB97M-V": {"dipole_moment_D": 2.77, "mean_polarisability_Å³": 11.3}, "atoms_in_ωB97X-D3(BJ)_Å": "Mn 0.000 0.000 0.000; C -1.202 -1.991 0.274; C -0.140 -1.997 1.216; C 1.083 -2.017 0.497; C 0.777 -2.022 -0.889; C -0.635 -2.006 -1.027; H -2.258 -1.990 0.507; H -0.245 -2.002 2.292; H 2.074 -2.039 0.929; H 1.494 -2.050 -1.697; H -1.183 -2.019 -1.958; F 0.026 1.829 -0.011", "notes_on_the_results": {"doubts": ["In ωB97M-V, MnCpF⁺ at the neutral's structure is a mixture of spins (⟨S²⟩ is 6.58, against 6.00 for a pure quintet), and no energy is corrected for that."]}, "run_times": ["ωB97X-D3(BJ) relaxations of a neutral species, with its vibrations, and its single points in four functionals and with spin–orbit coupling, and its ions at that structure, its Hartree–Fock orbitals and its dipole in small fields, in PySCF (12 atoms): 1,110 s on 8 vCPUs (Intel Xeon).", "ωB97X-D3(BJ) single points of a neutral and its cation, with the neutral's Hartree–Fock orbitals and G0W0 levels, in PySCF (12 atoms): 255 s on 4 vCPUs (AMD EPYC)."]}